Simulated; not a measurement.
{"formula": "NbRh3", "space_group": "Pm-3m", "property": "relaxed structure and ground state", "method": {"name": "RPBE", "program": "dft", "in_general": "The crystal is relaxed with density functional theory in a plane-wave PAW code, using RPBE, a GGA functional, with spin. DFT starts from a learned potential's guess (PET-MAD or PET-OMat) where that lies near the starting structure, and from the starting structure too where the guess goes far. A few collinear magnetic orders are tried wherever a moment survives, and the relaxation keeps the starting symmetry unless such an order lowers it. All this is at 0 K, for perfectly ordered crystals, without zero-point energy, spin–orbit coupling, a Hubbard U or long-range dispersion forces."}, "values": {"volume_Å3_per_atom": 14.98, "density_g_per_cm3": 11.13, "formation_energy_eV_per_atom": -0.526, "band_gap_eV": 0.0, "magnetic_order": "none"}, "structure": {"cell": {"a": 3.913}, "sites": [["Nb", "1a", 0, 0, 0], ["Rh", "3c", 0, 0.5, 0.5]], "relaxed_in": "RPBE", "starting_structure": "a measured one from the Crystallography Open Database", "before_relaxation": {"space_group": "Pm-3m", "cell": {"a": 3.857}, "sites": [["Nb", "1a", 0, 0, 0], ["Rh", "3c", 0, 0.5, 0.5]]}}, "measured": ["Measured at an unlisted temperature: a = 3.857 Å (Transactions of the Metallurgical Society of AIME 230, 1250, 1964; COD 1539040). The relaxed volume is 4.4% larger."], "notes_on_the_results": {"notes": ["Relaxed NbRh₃: space group Pm-3m, 4 atoms in the primitive cell, 14.98 Å³ per atom, 11.13 g/cm³", "Neighbours: Nb has 12 Rh at 2.77 Å [cuboctahedron]. Rh has 4 Nb at 2.77 Å and 8 Rh at 2.77 Å [cuboctahedron]. The shortest Nb–Nb distance is 3.91 Å.", "Formation energy: −0.526 eV per atom, from bcc Nb (space group Im-3m) and fcc Rh (space group Fm-3m).", "Magnetism: no moments. No lower state came from starting with parallel spins.", "Band gap (RPBE): none, so it is a metal. The density of states at the Fermi level, averaged over about 0.1 eV, is 0.58 per eV per atom."]}, "run_times": {"this_calculation": ["RPBE single point, 4 runs (4 atoms): from 2 s (9×9×9 k-mesh, light settings) to 7 s (9×9×9 k-mesh, spin-polarised, light settings) on 4 vCPUs, summing to 15 s.", "RPBE relaxation, 2 runs (4 atoms): 11 s (686 k-points, 6 steps) and 18 s (3,456 k-points, 4 steps) on 4 vCPUs.", "RPBE single point with band energies (4 atoms, 686 k-points, bands at 140 k-points): 3 s on 4 vCPUs (AMD EPYC).", "Together these used 3.1 vCPU-minutes."]}}